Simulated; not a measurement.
{"formula": "C20H10ClFN2O", "space_group": "P-1", "property": "refractive index and optical absorption", "method": {"name": "r²SCAN+rVV10 by independent particles, moved to HSE06's gap, without excitons, local fields, phonons or spin–orbit coupling", "program": "dft", "known_error": "In our tests on three crystals of molecules or rare-gas atoms the refractive index was 6 to 9% too high, partly because their relaxed cells are denser than the measured ones."}, "notes": ["Local fields, which are strong in a molecule or a molecular ion, would lower the index most along its bonds, and can halve the birefringence, though they hardly changed a carbonate's.", "The onsets rest on HSE06's gap, which is too narrow in such crystals, and leave out excitons, which lower a real edge and so take back much of that error, or reverse it. In our two tests, that gap lay 0.3 and 0.4 eV above the measured edge of absorption.", "Coordinates of k are in the reciprocal axes of the conventional cell."], "caution": "The crystal's structure or ground state is in some doubt; see the notes after the results.", "values": {"refractive_index_at_long_wavelengths": 2.01, "electronic_permittivity": 4.02, "refractive_index_at_589_nm": 2.38, "refractive_index_at_589_nm_by_polarisation": {"at 35° from a": 1.72, "at 50° from c": 2.45, "at 48° from c": 2.83}, "birefringence_at_long_wavelengths": 0.567, "birefringence_at_589_nm": 1.104, "abbe_number": null, "onset_of_direct_absorption_at_1_per_μm_eV": 2.15, "onset_above_band_gap_eV": 0.0, "onset_of_direct_absorption_at_10_per_μm_eV": 2.48, "direct_absorption_at_589_nm_per_μm": 0, "efficiency_of_an_ideal_solar_cell_0.5_μm_thick_by_direct_absorption_percent": 18.6}, "structure": {"cell": {"a": 8.022, "b": 8.392, "c": 11.944, "alpha": 93.71, "beta": 101.1, "gamma": 113.2}, "sites": [["C", "2i", 0.0118, 0.3554, 0.1772], ["C", "2i", 0.0481, 0.3048, 0.077], ["C", "2i", 0.1002, 0.5282, 0.2377], ["C", "2i", 0.1684, 0.2518, 0.8354], ["C", "2i", 0.1803, 0.4333, 0.0308], ["C", "2i", 0.1946, 0.1273, 0.4464], ["C", "2i", 0.2088, 0.2391, 0.5421], ["C", "2i", 0.2282, 0.4048, 0.9271], ["C", "2i", 0.2311, 0.6536, 0.1957], ["C", "2i", 0.24, -0.0143, 0.4627], ["C", "2i", 0.2662, 0.2102, 0.654], ["C", "2i", 0.277, 0.613, 0.0916], ["C", "2i", 0.2987, 0.9557, 0.5735], ["C", "2i", 0.3113, 0.0673, 0.6687], ["C", "2i", 0.3573, 0.5453, 0.8927], ["C", "2i", 0.3916, 0.2056, 0.1958], ["C", "2i", 0.3884, 0.4966, 0.7863], ["C", "2i", 0.4215, 0.1564, 0.0921], ["C", "2i", 0.4474, 0.7153, 0.9563], ["C", "2i", 0.4847, 0.3795, 0.2595], ["H", "2i", 0.0222, 0.8301, 0.9658], ["H", "2i", 0.0601, 0.5573, 0.3154], ["H", "2i", 0.1405, 0.147, 0.3606], ["H", "2i", 0.2255, 0.8969, 0.3877], ["H", "2i", 0.3019, 0.7883, 0.2389], ["H", "2i", 0.2889, 0.1073, 0.2307], ["H", "2i", 0.3332, 0.8445, 0.5863], ["H", "2i", 0.3563, 0.0466, 0.7559], ["H", "2i", 0.35, 0.0222, 0.0482], ["H", "2i", 0.453, 0.409, 0.3405], ["O", "2i", 0.0535, 0.1018, 0.8268], ["N", "2i", 0.2726, 0.3178, 0.752], ["N", "2i", 0.406, 0.7466, 0.0566], ["Cl", "2i", 0.1456, 0.4119, 0.5205], ["F", "2i", 0.1162, 0.7627, 0.7781]], "relaxed_in": "r²SCAN+rVV10", "starting_structure": "a measured one from the Crystallography Open Database"}, "ground_state": {"method": "r²SCAN+rVV10", "program": "dft", "energy_above_hull_meV_per_atom": 304, "magnetic_order": "none"}, "notes_on_the_results": {"notes": ["Every transition is moved up by 0.57 eV, which makes the least direct gap 2.15 eV, as in HSE06. That is also its band gap.", "The transition across r²SCAN+rVV10's least direct gap, at the zone-boundary point k = (0.5, 0, −0.5), is weak: its Kane energy 2|p|²/m is 0.23 eV, as a mean over polarisations. The first transition at that point whose mean Kane energy is 1 eV or more lies 1.26 eV higher.", "Some polarisation reaches 1 per μm at 2.15 eV, and at 3.61 eV all of them do, a spread of 1.46 eV. The first polarisation lies at 45° from b and the last at 13° from b, 49° apart. In between, the strongest absorption falls back to 0.08 per μm, at 2.88 eV.", "Up to 9 eV, the mean ε₂, smoothed by 0.1 eV, has peaks of 1.2 at 2.5 eV, 4.1 at 3.5 eV, 5.3 at 5.5 eV and 1.1 at 7.5 eV.", "The mean index doesn't rise from 656 nm to 486, where it is 2.19 and 2.00, so it has no Abbe number.", "Sunlight (AM1.5G) offers 11.6 mA/cm² above the band gap of 2.15 eV, of which a film 500 nm thick on a mirror, with no reflection at its front, absorbs 10.9. With only the radiative loss of a perfect absorber with that gap, a film's efficiency would be 18.6%.", "The remaining notes are on the crystal's structure and ground state.", "Its volume ends 6% smaller than in the measured structure from which it began. The calculation leaves out thermal and zero-point expansion.", "In our tests on crystals of molecules, so narrow a gap in r²SCAN+rVV10 was typically 25 to 40% narrower than HSE06's, which may itself be too narrow."]}, "run_times": {"this_property": ["HSE06 single point with band energies (70 atoms, 12 k-points, bands at 6 k-points): 43 s on 32 vCPUs (Intel Xeon).", "r²SCAN+rVV10 single point with independent-particle optics (70 atoms, 24 k-points, 292 bands, k·p interpolation between the k-points): 1.9 min on 16 vCPUs (Intel Xeon).", "r²SCAN+rVV10 single point with independent-particle optics (70 atoms, 24 k-points, 1 k-point for the optics, 91 empty bands): 65 s on 16 vCPUs (Intel Xeon).", "Together these used 70 vCPU-minutes."]}}